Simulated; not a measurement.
{"title": "On SnF₄(001), one Sn atom takes 4 OH in exchange for the surface's halide", "sort": "ligand exchange", "process": "A model of a step in thermal atomic layer etching. Materials and reagents are varied systematically, so this pair needn't be a known or workable etch.", "surface": "SnF₄(001). The reacting atom is one of the top Sn atoms, chosen for its low coordination. It starts with 6 F as neighbours, of which 2 F are terminal.", "notation": "Each energy is that of its equation's right side less the left, so it's negative where energy is released. What isn't in square brackets is a gas.", "series": [{"series": "On fluorides and fluorinated surfaces, a metal atom takes 4 OH in exchange for the surface's halide", "what_changes": "the surface", "here": "SnF₄(001)"}, {"series": "On SnF₄(001), one Sn atom takes 4 of an anionic ligand in exchange for the surface's halide", "what_changes": "the ligand", "here": "OH"}, {"series": "On SnF₄(001), one Sn atom takes one OH after another", "what_changes": "their number", "here": 4}, {"series": "On fluorides and fluorinated surfaces, a metal atom takes as many OH as its valence", "what_changes": "the surface", "here": "SnF₄(001)"}], "method": {"slab": "The slab was cut from the crystal, at r²SCAN+rVV10's lattice, as a stoichiometric and nonpolar one whose ending the learned potential PET-MAD chose. Both its sides were relaxed in r²SCAN+rVV10 before its lowest atoms were held. For this record DFT relaxed all but the 40 held atoms of the slab's 150 (Sn₃₀F₁₂₀), in a periodic cell of 12.84 by 12.84 Å at 90° (1.65 nm²) that is 30 Å high.", "dft": "Plane-wave PAW DFT in our DFT code, with a cutoff of 570 eV (around which the plane waves fade out), the Γ point alone, Gaussian smearing of 0.02 eV and a dipole correction. Each gas is one molecule in a box, at the same cutoff. Structures were converged on r²SCAN+rVV10's own forces, to 0.03 eV/Å unless a doubt says otherwise, by our optimiser, in which a learned potential only chooses the next point. Each energy is then a single point with a search for lower electronic states, magnetic ones included. The values in HSE06-D3(BJ), rev-vdW-DF2, RPBE and ωB97M-V are such single points on r²SCAN+rVV10's structures, and not those methods' own minima or saddles. RPBE has no dispersion term, so can put a state that dispersion binds, as it does a large adsorbed molecule, far too high.", "search": "Each changed surface was searched with the potential PET-MAD-S 1.6, learned from r²SCAN without spin, with D3(BJ) added, in 432 to 480 relaxations from random starts, short hot dynamics, ligands placed anew and hops of anions. Only forms in which every ligand is whole and bonded to the reacting atom, and no other metal atom has moved by over 1.6 Å, were counted. Those counts include a deeper search, from new starts and with more moves of anions, for the surface with 3 OH on its Sn atom and 3 F fewer, the surface with 4 OH on its Sn atom and 4 F fewer and the surface without its Sn atom and 4 F. The vacancy was also searched without the limit on moves, which gained 0.1 eV at most. Molecules' shapes and spins were searched with the learned potential OrbMol-v2. DFT relaxed the lowest one or few of each, and its own lowest is given. A lower form may exist.", "crystal": "The bulk crystal is SnF₄ in the space group I4/mmm, relaxed in r²SCAN+rVV10, with a 6×6×7 mesh of k-points."}, "known_errors": ["This sort missed our check against the temperatures at which chlorosilanes and TiCl₄ begin to etch fluoride powders, which tests only an order. Over 17 cases, the energy of an atom's whole removal from one flat face in r²SCAN+rVV10 put 28 of 38 like pairs (74%) in the measured order, where the mark was 75% and chance gives 50%. Those cases rest on seven slabs, and no other ligand or sort of surface was tested.", "A search with twice the effort and another seed led DFT to a form of one of the changed surfaces over 0.1 eV lower in 11 of 46 repeated cases (by up to 1.33 eV). Those repeats were made without any deeper search. On halides, slabs with 1.5 to 2.1 times the atoms changed 12 cases' energies by 0.076 eV on average (2.1% of their mean size), and by at most 0.22. VASP, on the same structures and where it found the same total moments, changed 26 cases' energies by 0.035 eV on average (1.3% of their mean size), and by at most 0.18. A finer k-mesh changed 24 cases' energies by 0.007 eV on average (0.2% of their mean size), and by at most 0.08.", "With two or more ligands on the atom, one search alone can miss a far lower form. ", "Molecules and crystals passed our check of the changes between like cases, against measured or tabulated enthalpies, which include the vibrations that these energies lack. r²SCAN+rVV10's mean errors, with their shares of the enthalpies' mean size, were 0.17 eV (5%) for 19 sublimations of halides, 0.10 eV (9%) for 13 gaseous dimers and adducts, 0.31 eV (33%) for 9 gas reactions that each exchange two to four F for Cl (half of it from InF₃ alone) and 0.33 eV (35%) for 4 reactions that form gaseous acetylacetonates. In the first two groups its values mostly lie above the enthalpies. On r²SCAN+rVV10's structures the four shares were 4, 8, 50 and 52% in HSE06-D3(BJ); 11, 10, 39 and 46% in rev-vdW-DF2; 43, 42, 41 and 53% in RPBE; 4, 5, 35 and 24% in ωB97M-V.", "Energies are electronic ones, extrapolated to no smearing, with no zero-point, thermal or entropy terms and no spin–orbit coupling. They hold for this slab and coverage, and the slab's size wasn't varied for this case.", "These are differences between minima. No barrier was calculated, nor any decomposition of the ligands, and each gas is the one written molecule, though some would condense or form larger ones."], "doubts": ["Some of these results are doubtful; see the notes after them."], "values": [{"quantity": "energy to take up the last ligand from its acid", "definition": "[the surface with 3 OH on its Sn atom and 3 F fewer] + H₂O → [the surface with 4 OH on its Sn atom and 4 F fewer] + HF", "eV": {"r²SCAN+rVV10": 0.03, "HSE06-D3(BJ)": -0.08, "rev-vdW-DF2": -0.12, "RPBE": -0.14, "ωB97M-V": 0.01}, "agreement": "The 4 methods with dispersion lie on both sides of zero, and span 0.15 eV."}, {"quantity": "energy for the atom to leave with its ligands", "definition": "[the surface with 4 OH on its Sn atom and 4 F fewer] → [the surface without its Sn atom and 4 F] + Sn(OH)₄", "eV": {"r²SCAN+rVV10": 5.77, "HSE06-D3(BJ)": 5.42, "rev-vdW-DF2": 4.75, "RPBE": 2.85, "ωB97M-V": 5.52}, "agreement": "The 4 methods with dispersion agree on the sign, and span 1.02 eV, or 18% of r²SCAN+rVV10's value. RPBE, without dispersion, has the same sign as r²SCAN+rVV10."}, {"quantity": "energy for the atom to leave as its plain halide", "definition": "[the starting surface] → [the surface without its Sn atom and 4 F] + SnF₄", "eV": {"r²SCAN+rVV10": 4.56, "HSE06-D3(BJ)": 4.04, "rev-vdW-DF2": 3.28, "RPBE": 1.47, "ωB97M-V": 4.3}, "agreement": "The 4 methods with dispersion agree on the sign, and span 1.28 eV, or 28% of r²SCAN+rVV10's value. RPBE, without dispersion, has the same sign as r²SCAN+rVV10."}, {"quantity": "energy of the whole removal from this site", "definition": "[the starting surface] + 4 H₂O → [the surface without its Sn atom and 4 F] + Sn(OH)₄ + 4 HF", "eV": {"r²SCAN+rVV10": 5.71, "HSE06-D3(BJ)": 5.04, "rev-vdW-DF2": 4.31, "RPBE": 2.65, "ωB97M-V": 5.34}, "agreement": "The 4 methods with dispersion agree on the sign, and span 1.40 eV, or 25% of r²SCAN+rVV10's value. RPBE, without dispersion, has the same sign as r²SCAN+rVV10."}, {"quantity": "energy of the whole removal from the bulk crystal", "definition": "[one Sn atom's share of the bulk crystal] + 4 H₂O → Sn(OH)₄ + 4 HF", "eV": {"r²SCAN+rVV10": 3.27, "HSE06-D3(BJ)": 2.74, "rev-vdW-DF2": 2.5, "RPBE": 1.47, "ωB97M-V": 3.01}, "agreement": "The 4 methods with dispersion agree on the sign, and span 0.77 eV, or 24% of r²SCAN+rVV10's value. RPBE, without dispersion, has the same sign as r²SCAN+rVV10."}], "notes": ["With 3 OH, 1 OH lies under the surface, and no way there was calculated. So that state's energy isn't that of binding on top.", "With 4 OH, 2 OH lie under the surface, and no way there was calculated. So that state's energy isn't that of binding on top."], "states": {"about": "All of these are r²SCAN+rVV10's, unless a key names another method. An atom's number is its place in the cell, and a bonded neighbour is any atom within about 1.3 times the sum of the covalent radii. A slab's gap and edges are those of the whole thin slab at its k-points, surface states and underside included, so they aren't the material's own. Where a molecule has no bound empty level, its LUMO is a state of its box. The dipole is the whole cell's, and is positive where its positive end is on top. Numbers differ from state to state. Positions are those of the reacting atom, its ligands and their bonded neighbours, or of the atoms around a vacancy, with the vacuum along +z.", "each": [{"state": "the starting surface", "formula": "Sn₃₀F₁₂₀", "bonded_neighbours_Å": {"Sn13": "F79 1.87, F80 1.89, F78 2.03, F83 2.03, F117 2.03, F92 2.03"}, "bonds_that_tie_it_to_the_surface_Å": {"Sn13": [2.03, 2.03, 2.03, 2.03]}, "bader_charges_e": {"Sn13": 2.87}, "gap_eV": {"r²SCAN+rVV10": 4.47, "HSE06-D3(BJ)": 5.94}, "band_edges_from_the_vacuum_eV": {"r²SCAN+rVV10": {"highest_filled": -11.32, "lowest_empty": -6.85}, "HSE06-D3(BJ)": {"highest_filled": -12.55, "lowest_empty": -6.61}}, "dipole_e_Å": 0.0, "positions_Å": "Sn13 6.42 0.00 15.54; F78 7.06 1.93 15.56; F79 6.42 0.00 17.41; F80 6.42 0.00 13.65; F83 8.35 -0.64 15.56; F92 5.78 -1.93 15.56; F117 4.49 0.64 15.56"}, {"state": "the surface with 3 OH on its Sn atom and 3 F fewer", "formula": "Sn₃₀H₃O₃F₁₁₇", "other_starts_relaxed_by_dft_lie_higher_by_eV": [0.05, 0.2, 0.27], "bonded_neighbours_Å": {"Sn13": "F89 1.91, F77 1.92, F114 2.08, O148 2.05, O152 2.07, O150 2.08"}, "bonds_that_tie_it_to_the_surface_Å": {"Sn13": [2.08]}, "ligands'_bonds_to_metal_atoms_Å": ["OH: O148–Sn10 2.04, O148–Sn13 2.05", "OH: O150–Sn13 2.08, O150–Sn16 2.06", "OH: O152–Sn4 2.06, O152–Sn13 2.07"], "rise_from_its_starting_place_Å": 0.13, "bader_charges_e": {"Sn13": 2.77, "O148": -1.27, "O150": -1.25, "O152": -1.25, "sum over the ligands": -1.85}, "gap_eV": {"r²SCAN+rVV10": 4.02, "HSE06-D3(BJ)": 5.35}, "dipole_e_Å": 0.11}, {"state": "the surface with 4 OH on its Sn atom and 4 F fewer", "formula": "Sn₃₀H₄O₄F₁₁₆", "other_starts_relaxed_by_dft_lie_higher_by_eV": [0.04, 0.07, 0.21], "bonded_neighbours_Å": {"Sn13": "F77 1.91, F113 1.93, O151 2.06, O147 2.08, O149 2.09, O153 2.11"}, "bonds_that_tie_it_to_the_surface_Å": {"Sn13": "none"}, "ligands'_bonds_to_metal_atoms_Å": ["OH: O147–Sn10 2.04, O147–Sn13 2.08", "OH: O149–Sn13 2.09, O149–Sn16 2.06", "OH: O151–Sn4 2.04, O151–Sn13 2.06", "OH: O153–Sn13 2.11, O153–Sn22 2.05"], "rise_from_its_starting_place_Å": 0.22, "bader_charges_e": {"Sn13": 2.74, "O147": -1.28, "O149": -1.25, "O151": -1.28, "O153": -1.25, "sum over the ligands": -2.48}, "gap_eV": {"r²SCAN+rVV10": 3.75, "HSE06-D3(BJ)": 5.05}, "band_edges_from_the_vacuum_eV": {"r²SCAN+rVV10": {"highest_filled": -10.55, "lowest_empty": -6.8}, "HSE06-D3(BJ)": {"highest_filled": -11.61, "lowest_empty": -6.56}}, "dipole_e_Å": 0.0, "positions_Å": "Sn4 10.24 -1.32 15.62; Sn10 7.73 3.77 15.64; Sn13 6.46 -0.04 15.76; Sn16 5.16 -3.84 15.64; Sn22 2.63 1.25 15.66; F77 6.67 0.05 17.66; F113 6.16 -0.13 13.86; O147 6.78 1.99 15.41; H148 6.25 2.13 14.59; O149 6.05 -2.05 16.14; H150 6.13 -2.12 17.11; O151 8.47 -0.33 15.40; H152 8.61 0.19 14.58; O153 4.45 0.45 16.18; H154 4.43 0.52 17.15"}, {"state": "H₂O", "formula": "H₂O", "bonded_neighbours_Å": {"H1": "O2 0.96"}, "bader_charges_e": {"H1": 0.57, "O2": -1.14}}, {"state": "HF", "formula": "HF", "bonded_neighbours_Å": {"H1": "F2 0.92"}, "bader_charges_e": {"H1": 0.72, "F2": -0.72}}, {"state": "the surface without its Sn atom and 4 F", "formula": "Sn₂₉F₁₁₆", "other_starts_relaxed_by_dft_lie_higher_by_eV": [0.0, 0.07, 0.16], "bonded_neighbours_Å": {"F82": "Sn4 1.90", "F78": "Sn21 1.90", "F77": "Sn10 1.86", "F79": "Sn20 1.90", "Sn21": "F113 1.88, F78 1.90, F114 1.92, F123 2.08, F112 2.10, F143 2.13", "Sn15": "F92 1.86, F93 1.88, F102 2.00, F124 2.01, F91 2.04", "Sn10": "F77 1.86, F70 1.88, F67 2.00, F68 2.01, F69 2.04", "Sn20": "F105 1.89, F79 1.90, F111 2.02, F75 2.03, F99 2.04, F110 2.04"}, "gap_eV": {"r²SCAN+rVV10": 3.42, "HSE06-D3(BJ)": 4.88}, "dipole_e_Å": 0.05, "positions_Å": "Sn10 7.72 16.62 15.20; Sn15 5.11 9.08 15.18; Sn20 5.14 15.41 11.73; Sn21 2.71 14.12 15.61; F77 7.22 15.30 16.40; F78 4.50 13.52 15.63; F79 5.30 15.49 13.62; F82 8.34 12.18 15.63"}, {"state": "Sn(OH)₄", "formula": "SnH₄O₄", "other_starts_relaxed_by_dft_lie_higher_by_eV": [0.0], "bonded_neighbours_Å": {"Sn1": "O8 1.95, O6 1.95, O4 1.95, O2 1.95"}, "bader_charges_e": {"Sn1": 2.46, "O2": -1.2, "O4": -1.2, "O6": -1.2, "O8": -1.2}, "homo_lumo_gap_eV": {"r²SCAN+rVV10": 5.36, "HSE06-D3(BJ)": 6.51}, "positions_Å": "Sn1 8.16 7.62 8.15; O2 9.16 6.31 7.10; H3 9.66 6.73 6.39; O4 6.53 6.70 8.71; H5 6.32 5.96 8.14; O6 8.99 8.28 9.78; H7 8.69 7.79 10.56; O8 7.95 9.18 6.99; H9 7.95 10.00 7.49"}, {"state": "SnF₄", "formula": "SnF₄", "bonded_neighbours_Å": {"Sn1": "F5 1.88, F4 1.88, F2 1.88, F3 1.88"}, "bader_charges_e": {"Sn1": 2.72, "F5": -0.68}}]}, "notes_on_the_results": {"doubts": ["In the surface with 4 OH on its Sn atom and 4 F fewer no anion ties that atom to the surface, and SnH₄O₄F₂ is held as an anion, with a Bader charge of -1.2. So that state is an ion pair, and not an adsorbed neutral molecule."]}, "run_times": ["r²SCAN+rVV10 relaxation in our DFT code, with the learned potential PET-MAD choosing the steps, 18 runs (145 to 154 atoms): 55 to 258 s each on 16 vCPUs (AMD EPYC, Intel Xeon).", "r²SCAN+rVV10 single point in our DFT code, with a search for lower electronic states, 18 runs (145 to 154 atoms): 74 to 198 s each on 16 vCPUs (AMD EPYC, AMD EPYC 9755, Intel Xeon).", "search for low forms with the learned potential PET-MAD and D3(BJ), 11 runs (145 to 154 atoms): 1,946 to 8,498 s each on 16 vCPUs (AMD EPYC, Intel Xeon).", "search for low forms with the learned potential PET-MAD and D3(BJ) (150 atoms): 3,029 s on 32 vCPUs (AMD EPYC).", "rev-vdW-DF2 single point in our DFT code, with a search for lower electronic states, 5 runs (145 to 154 atoms): 54 to 88 s each on 16 vCPUs (AMD EPYC).", "RPBE single point in our DFT code, with a search for lower electronic states, 5 runs (145 to 154 atoms): 41 to 105 s each on 16 vCPUs (AMD EPYC, Intel Xeon).", "HSE06-D3(BJ) single point in our DFT code, with a search for lower electronic states, 2 runs (145 to 150 atoms): 19 to 20 s each on one H200.", "ωB97M-V single point in our DFT code, with a search for lower electronic states, 2 runs (145 to 150 atoms): 34 to 40 s each on one H200.", "HSE06-D3(BJ) single point in our DFT code, with a search for lower electronic states, 2 runs (153 to 154 atoms): 20 s each on one H100.", "ωB97M-V single point in our DFT code, with a search for lower electronic states, 2 runs (153 to 154 atoms): 43 to 46 s each on one H100.", "search for a molecule's low forms with the learned potential OrbMol-v2, 4 runs (2 to 9 atoms): 8 to 30 s each on 8 vCPUs (AMD EPYC).", "r²SCAN+rVV10 relaxation of a molecule in our DFT code, with the learned potential OrbMol-v2 choosing the steps, 5 runs (2 to 9 atoms): 12 to 74 s each on 16 vCPUs (AMD EPYC, Intel Xeon).", "r²SCAN+rVV10 single point of a molecule in our DFT code, with a search for lower electronic states, 5 runs (2 to 9 atoms): 32 to 95 s each on 8 vCPUs (AMD EPYC, Intel Xeon).", "rev-vdW-DF2 single point of a molecule in our DFT code, with a search for lower electronic states, 4 runs (2 to 9 atoms): 18 to 24 s each on 8 vCPUs (AMD EPYC).", "RPBE single point of a molecule in our DFT code, with a search for lower electronic states, 4 runs (2 to 9 atoms): 9 to 19 s each on 8 vCPUs (AMD EPYC).", "HSE06-D3(BJ) single point of a molecule in our DFT code, with a search for lower electronic states, 2 runs (2 to 3 atoms): 19 to 20 s each on 8 vCPUs (AMD EPYC).", "ωB97M-V single point of a molecule in our DFT code, with a search for lower electronic states, 2 runs (2 to 3 atoms): 66 s each on 8 vCPUs (AMD EPYC).", "HSE06-D3(BJ) single point of a molecule in our DFT code, with a search for lower electronic states (9 atoms): 12 s on one H100.", "ωB97M-V single point of a molecule in our DFT code, with a search for lower electronic states (9 atoms): 17 s on one H100.", "HSE06-D3(BJ) single point of a molecule in our DFT code, with a search for lower electronic states (5 atoms): 10 s on one H200.", "ωB97M-V single point of a molecule in our DFT code, with a search for lower electronic states (5 atoms): 13 s on one H200.", "HSE06-D3(BJ) single point in our DFT code, with a search for lower electronic states (145 atoms): 587 s on 16 vCPUs (Intel Xeon 6975P-C).", "ωB97M-V single point in our DFT code, with a search for lower electronic states (145 atoms): 1,337 s on 16 vCPUs (AMD EPYC).", "r²SCAN+rVV10 single point of the bulk crystal in our DFT code, with a search for lower electronic states (5 atoms): 7 s on 16 vCPUs (AMD EPYC).", "rev-vdW-DF2 single point of the bulk crystal in our DFT code, with a search for lower electronic states (5 atoms): 5 s on 16 vCPUs (AMD EPYC).", "RPBE single point of the bulk crystal in our DFT code, with a search for lower electronic states (5 atoms): 6 s on 16 vCPUs (AMD EPYC).", "HSE06-D3(BJ) single point of the bulk crystal in our DFT code, with a search for lower electronic states (5 atoms): 16 s on one H200.", "ωB97M-V single point of the bulk crystal in our DFT code, with a search for lower electronic states (5 atoms): 18 s on one H100."]}